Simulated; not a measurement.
{"formula": "Hf2CuSb3", "space_group": "P-4m2", "property": "surface energy and work function", "of": {"face": "(1 1 0)", "termination": "half a plane of Hf2Sb2, with CuSb at 1.38 Å beneath it as cut"}, "method": {"name": "r²SCAN on a slab", "program": "dft", "known_error": "In our r²SCAN tests, work functions were 0.2 eV too low on average and up to 0.7 (37 faces of 16 crystals), and five elements' mean surface energies within 21% of measurement; compounds' are untested."}, "notes": ["The surface stress is rough: in our test on one face of a metal, it went from 0.8 to 1.9 N/m with the mesh and the thickness.", "The cut leaves half of one plane on each side, and a face that ends in a whole plane can have very different values.", "The cut breaks 21.2 Hf–Sb (2.92 to 2.98 Å), 4.2 Cu–Sb (2.76 Å) and 4.2 Hf–Cu (2.98 Å) bonds per nm², for the two new faces together.", "The slab is bare and stoichiometric. A learned potential (PET-OMat) chose its cut and starting positions, from which r²SCAN relaxed it. A reconstruction may have been missed, and no other thickness was tried.", "The values leave out spin–orbit coupling."], "caution": "Some of these results are doubtful; see the notes after them.", "values": {"surface_energy_J_per_m2": 0.61, "work_function_eV": 4.53, "tensile_surface_stress_averaged_over_directions_N_per_m": -0.6, "outer_atoms_move_out_from_slab_middle_A": {"Hf": -1.78, "Sb": -0.43}}, "structure": {"cell": {"a": 3.903, "c": 8.548}, "sites": [["Hf", "2g", 0, 0.5, 0.2631], ["Cu", "1a", 0, 0, 0], ["Sb", "1b", 0.5, 0.5, 0], ["Sb", "2g", 0, 0.5, 0.6237]], "relaxed_in": "r²SCAN", "starting_structure": "a measured one from the Crystallography Open Database", "slab": {"atoms": 30, "thickness_A": 13.8, "surface_cell": {"a": 5.52, "b": 8.55, "gamma": 90.0}}}, "ground_state": {"method": "r²SCAN", "program": "dft", "energy_above_hull_meV_per_atom": 53, "magnetic_order": "none"}, "notes_on_the_results": {"notes": ["Relaxing forms new Cu–Cu bonds of 2.40 Å.", "It moves Hf atoms by up to 2.5 Å, so the values are of a face that has rearranged, and may no longer end as it was cut."]}, "run_times": {"this_property": ["The learned potential PET-OMat, first guess at the structure, which DFT may not use (6 atoms): 14 s on 4 vCPUs (AMD EPYC).", "The learned potential PET-OMat, screening and relaxations of candidate slabs, 3 runs (at most 112 atoms): from 27 s (1 face) to 4.0 min (12 faces) on 16 vCPUs (AMD EPYC), summing to 5.8 min.", "r²SCAN relaxation in a fixed cell, 4 runs (cell with vacuum): from 16 s (12 atoms, 100 k-points, 4 steps) to 8.8 min (48 atoms, 20 k-points, 13 steps) on 16 vCPUs (AMD EPYC), summing to 15 min.", "r²SCAN single point, 4 runs: from 29 s (12 atoms, 714 k-points) to 4.1 min (48 atoms, 42 k-points, cell with vacuum) on 16 vCPUs (AMD EPYC), summing to 10 min.", "r²SCAN single point, 3 runs: from 52 s (6 atoms, 1,568 k-points) to 2.2 min (6 atoms, 1,680 k-points) on 4 vCPUs (AMD EPYC), summing to 4.0 min.", "Together these used 8.6 vCPU-hours.", "These runs were for 4 cuts of its faces together."]}}